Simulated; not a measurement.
{"formula": "CeRh2Sn2", "space_group": "P4/nmm", "property": "relaxed structure and formation energy", "method": {"name": "r²SCAN", "program": "dft", "known_error": "On alloys and other crystals with few anions or none in our tests, it missed measured formation enthalpies by 0.05 eV per atom and volumes by 1.5% on average. Its competing phases and elements may have used any of our builds. Put on one zero, their energies agreed within 0.13 meV per atom in nine of ten, but about one magnetic run in fifty ended in another state."}, "notes": ["A learned potential took the relaxation's first steps, and DFT finished it. No distortion of lower symmetry was looked for, except any that an order of spins or orbitals brings, so the crystal may be unstable against one.", "The values with spin–orbit coupling rest on a further run, with no atom moved and the spins started along c. All the others leave it out.", "The hull is built from a list of measured and predicted phases of these elements, in the same method. Most of those were relaxed by a learned potential and then loosely by DFT, which in a few left the potential's cell as it was.", "In our tests the cohesive energies of 22 transition metals missed by 0.4 eV per atom on average, and a compound carries its elements' errors in proportion.", "The states at the Fermi level are averaged over about 0.1 eV.", "A label such as Rh1 counts that element's sites, in the structure's order.", "The formation energy is relative to fcc Ce, fcc Rh and grey Sn.", "r²SCAN leaves the 4f electron of trivalent Ce at the Fermi level, which can make an insulator a metal. A partly filled 4f shell has several states in r²SCAN, and a calculation can end in one that is up to 0.1 eV per atom above the lowest. r²SCAN puts grey tin, the reference for Sn, about 0.1 eV per atom too far below white tin, the metal (against the real difference in Mehl et al., arXiv:2010.07168). So a metal's formation energy can be about 0.1 eV too high for each Sn atom, as our fit to measured intermetallics also finds, with a wide scatter. That changes its energy above the hull only where elemental Sn is a competing phase.", "r²SCAN can give a metal moments that are too large, or that the real one lacks, and can choose the wrong order.", "The moment on Ce is the spin alone, without the orbital moment, which opposes the spin and is usually larger."], "caution": "Some of these results are doubtful; see the notes after them.", "structure": {"origin_choice": 2, "cell": {"a": 4.493, "c": 10.657}, "sites": [["Ce", "2c", 0.25, 0.25, 0.2499], ["Rh", "2a", 0.75, 0.25, 0], ["Rh", "2c", 0.25, 0.25, 0.6314], ["Sn", "2b", 0.75, 0.25, 0.5], ["Sn", "2c", 0.25, 0.25, 0.8721]], "relaxed_in": "r²SCAN", "before_relaxation": {"source": "a calculated one from the Materials Project", "space_group": "P4/nmm", "origin_choice": 2, "cell": {"a": 4.517, "c": 10.712}, "sites": [["Ce", "2c", 0.25, 0.25, 0.247], ["Rh", "2a", 0.75, 0.25, 0], ["Rh", "2c", 0.25, 0.25, 0.6324], ["Sn", "2b", 0.75, 0.25, 0.5], ["Sn", "2c", 0.25, 0.25, 0.8722]]}}, "values": {"formation_energy_eV_per_atom": -0.765, "energy_above_hull_meV_per_atom": 0, "cohesive_energy_eV_per_atom": 5.04, "band_gap_eV": 0.0, "states_at_fermi_level_per_eV_per_atom": 0.65, "unenhanced_sommerfeld_coefficient_mJ_per_K2_per_mol_of_atoms": 1.52, "density_g_per_cm3": 9.0, "volume_Å3_per_atom": 21.51, "magnetic_order": "antiferromagnetic", "kind_of_order_is_decided_in_this_method": false, "net_moment_μB_per_formula_unit": 0.0, "formation_energy_with_spin_orbit_eV_per_atom": -0.761, "band_gap_with_spin_orbit_eV": 0.0, "states_at_fermi_level_with_spin_orbit_per_eV_per_atom": 0.65, "dimensions_of_bonding": 3, "is_polar": false, "nearest_neighbours_Å": {"Rh–Sn": 2.57, "Ce–Rh": 3.42}, "neighbours": {"Ce": "8 Rh (4 at 3.42 and 4 at 3.48 Å) and 8 Sn (4 at 3.43 and 4 at 3.49 Å) [1 more Sn at 4.03 Å]", "Rh1": "4 Sn at 2.63 Å, 4 Rh at 3.18 Å and 4 Ce at 3.48 Å", "Rh2": "5 Sn (1 at 2.57 and 4 at 2.65 Å) and 4 Ce at 3.42 Å", "Sn1": "4 Rh at 2.65 Å, 4 Sn at 3.18 Å and 4 Ce at 3.49 Å [distorted cuboctahedron]", "Sn2": "5 Rh (1 at 2.57 and 4 at 2.63 Å) and 4 Ce at 3.43 Å [1 more Ce at 4.03 Å]"}, "lowest_mixture_of_other_formulas": [{"formula": "Ce2Rh3Sn5", "space_group": "Cmc2_1", "share_of_atoms": 0.5, "formation_energy_eV_per_atom": -0.76, "structure_is_by_analogy": true}, {"formula": "CeRh2Sn", "space_group": "Amm2", "share_of_atoms": 0.4, "formation_energy_eV_per_atom": -0.84, "structure_is_by_analogy": true}, {"formula": "RhSn", "space_group": "Pnma", "share_of_atoms": 0.1, "formation_energy_eV_per_atom": -0.488, "structure_is_by_analogy": true}], "energy_above_that_mixture_meV_per_atom": 0}, "notes_on_the_results": {"notes": ["The RhSn in the mixture lies 27 meV per atom below a measured form, which is in space group P2_13 (COD 1538742).", "Learned potentials relaxed some other structures of this formula and put them higher, and DFT didn't calculate them. The nearest is in space group I4/mmm, and is estimated to lie about 75 meV per atom higher.", "The relaxed crystal is itself among the listed phases, one from the Materials Project, and the Materials Project or the COD lists a sample in its space group.", "The magnetic order is undecided, since the lowest states are too close to rank with confidence."]}, "run_times": {"relaxation_and_ground_state": ["The learned potential PET-MAD, first guess at the structure, which DFT may not use (10 atoms): 17 s on 4 vCPUs (AMD EPYC).", "r²SCAN single point, 6 runs (10 atoms): from 9 s (75 k-points, spin-polarised) to 48 s (384 k-points, spin-polarised) on 4 vCPUs (AMD EPYC), summing to 2.7 min.", "r²SCAN single point, 7 runs (spin-polarised): from 13 s (20 atoms, 100 k-points, light settings) to 1.7 min (20 atoms, 256 k-points) on 16 vCPUs (AMD EPYC), summing to 3.9 min.", "r²SCAN relaxation, 4 runs (spin-polarised): from 25 s (10 atoms, 512 k-points, 5 steps) to 2.4 min (20 atoms, 256 k-points, 5 steps) on 16 vCPUs (AMD EPYC), summing to 4.5 min.", "r²SCAN single point with band energies (20 atoms, 256 k-points, bands at 107 k-points, spin-polarised): 1.7 min on 16 vCPUs (AMD EPYC).", "r²SCAN single point with density of states (20 atoms, 75 k-points, 600-point k-mesh for the density of states, spin-polarised): 67 s on 16 vCPUs (AMD EPYC).", "r²SCAN+SOC single point with density of states (20 atoms, 75 k-points, 600-point k-mesh for the density of states): 3.0 min on 16 vCPUs (AMD EPYC).", "Together these used 4.0 vCPU-hours."]}}